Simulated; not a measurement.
{"material": "amorphous Sb₃₅As₂₉S₃₆", "nominal_atomic_percent": {"As": 29.0, "S": 36.0, "Sb": 35.0}, "how_its_cells_were_made": "A learned potential (a NEP) cooled 6 melts of about 100 atoms (starting temperature 1200 K) at 0.7 K/ps, under 0.3 GPa, and another, PET-MAD, annealed them. VASP, in r²SCAN+rVV10 without spin, then relaxed each glass's atoms and volume at 0 K. The melts were cooled under a load, which was chosen to bring six trial glasses near their measured densities. So fast a quench leaves more disorder than a real glass has, and the composition may really crystallise or unmix.", "cell": "Number 3 of 6. One cell's values scatter about the glass's.", "atoms_in_the_cell": {"As": 29, "S": 36, "Sb": 35}, "structure": {"method": "A learned potential's quench, last relaxed in r²SCAN+rVV10 by our DFT code.", "cubic_cell_side_angstrom": 14.066, "positions_angstrom": {"As": [[3.08, 7.14, 1.81], [9.61, 14.04, 4.5], [2.31, 9.52, 9.08], [10.15, 12.07, 3.07], [0.58, 5.79, 11.27], [6.7, 7.23, 2.41], [12.04, 0.29, 5.02], [2.3, 9.44, 1.45], [10.0, 10.59, 5.06], [13.47, 4.76, 9.31], [5.96, 8.75, 0.56], [11.72, 12.94, 7.04], [4.64, 7.21, 3.74], [2.32, 8.79, 6.64], [4.54, 10.44, 1.7], [5.65, 4.93, 10.9], [11.09, 8.33, 10.95], [0.2, 7.5, 6.64], [0.33, 2.06, 11.86], [2.83, 9.58, 12.06], [2.03, 3.83, 11.62], [12.39, 10.97, 5.7], [12.41, 3.11, 10.8], [1.8, 9.79, 3.83], [10.92, 7.92, 8.58], [12.76, 9.3, 7.51], [13.45, 8.87, 11.08], [8.91, 9.35, 7.92], [9.3, 12.55, 6.48]], "S": [[13.78, 12.55, 2.09], [10.49, 6.96, 5.58], [9.9, 3.63, 4.78], [10.43, 8.56, 2.65], [7.03, 5.05, 5.46], [12.39, 13.57, 12.77], [9.15, 3.91, 10.62], [11.04, 11.67, 9.83], [7.27, 9.89, 4.11], [3.71, 1.95, 0.22], [11.71, 5.36, 2.22], [8.24, 5.89, 13.65], [0.81, 1.99, 3.19], [7.44, 7.75, 7.29], [3.38, 7.42, 12.29], [2.03, 13.25, 9.73], [11.24, 10.55, 13.95], [7.16, 3.27, 1.72], [7.81, 10.03, 0.43], [3.52, 12.32, 6.59], [13.03, 4.07, 5.21], [2.65, 6.01, 8.95], [3.04, 13.31, 2.86], [0.28, 1.44, 7.41], [4.87, 1.6, 7.22], [2.62, 12.7, 13.27], [6.24, 13.61, 4.4], [4.9, 10.38, 11.93], [5.41, 13.89, 11.38], [8.49, 2.0, 7.26], [10.38, 2.57, 13.8], [8.8, 13.33, 13.6], [4.36, 3.21, 3.6], [7.84, 9.72, 9.84], [13.5, 8.03, 0.52], [6.05, 4.57, 8.69]], "Sb": [[13.97, 10.82, 9.33], [5.07, 12.4, 13.43], [1.08, 5.86, 2.97], [5.78, 13.36, 6.7], [3.85, 6.5, 6.79], [1.03, 12.37, 4.14], [11.83, 3.13, 3.24], [3.04, 0.47, 11.59], [1.53, 3.37, 8.44], [4.76, 9.81, 4.37], [5.34, 1.57, 2.08], [7.61, 2.67, 4.98], [13.63, 10.22, 13.44], [2.34, 4.11, 0.27], [10.99, 8.11, 0.37], [7.52, 11.63, 2.43], [8.26, 2.6, 12.49], [6.09, 5.24, 0.67], [8.64, 0.04, 11.26], [9.54, 10.56, 11.44], [3.83, 11.76, 8.98], [10.83, 0.27, 0.46], [12.15, 2.35, 6.79], [4.47, 7.21, 10.12], [6.63, 2.18, 8.83], [12.42, 5.06, 12.65], [13.71, 3.03, 0.2], [8.07, 6.06, 11.19], [9.67, 6.26, 3.39], [13.72, 8.15, 4.05], [1.78, 4.7, 5.74], [8.84, 5.72, 6.99], [11.46, 14.05, 10.55], [1.35, 0.28, 1.37], [2.61, 1.99, 4.87]]}}, "density": {"method": "The volume that VASP's r²SCAN+rVV10 gave after the learned potential's quench.", "known_error": "It was about 4% under the measured density in 32 chalcogenide glasses and films.", "g_per_cm3": 4.53}, "thermal_conductivity": {"method": "Calculated by the harmonic theory of Allen and Feldman, in r²SCAN+rVV10 without spin, by our plane-wave PAW DFT code. That relaxed the cell's atoms again at its volume, to 0.003 eV/Å, and found its force constants by perturbation theory, at 300 eV and Γ. They were interpolated to 4×4×4 wavevectors. The long-ranged forces of the Born charges are left out in this cell, where the filled and empty levels at that k-point, which may be a defect's, lie within 0.5 eV, and the levels there are smeared by 0.05 eV. A mode's diffusivity sums its couplings to the others by the heat flux, and we gave that sum's delta function a Gaussian's standard deviation of 0.45 meV, which is four spacings of the lower half of the modes. The modes have Bose–Einstein statistics, and the structure is frozen at every temperature. Anharmonicity, the long free paths of sound waves, any electrons' heat and a film's interfaces are left out.", "known_error": "It usually reads low, and it failed its check on changes. For about 35 chalcogenide glasses and films at room temperature, it gave a median of about 0.75 of the measured value, and 0.6 to 1.15 for eight in ten. Most bulk selenides read about 0.7, as did Ge₂Sb₂Te₅, the best-measured film, while one laboratory's films and two Te-rich glasses mostly read high. It followed the changes among bulk Ge–Ga–Se glasses, but among like tellurides it did worse than assuming none. Other temperatures are unchecked, and many such glasses soften or crystallise below 600 K.", "at_300_k_w_per_m_k": 0.152, "along_x_y_and_z_at_300_k_w_per_m_k": [0.137, 0.154, 0.166], "by_temperature_w_per_m_k": {"100 K": 0.134, "150 K": 0.144, "200 K": 0.148, "250 K": 0.151, "300 K": 0.152, "400 K": 0.153, "500 K": 0.154, "600 K": 0.155}}, "run_times": ["r²SCAN+rVV10 relaxation, perturbation theory and Allen–Feldman sums in our DFT code (100 atoms): 743 s on 16 vCPUs (AMD EPYC)."]}